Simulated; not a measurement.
{"formula": "ScTaFeRu", "space_group": "F-43m", "property": "Mössbauer parameters", "of": {"nucleus": "99Ru"}, "method": {"name": "r²SCAN", "program": "dft", "known_error": "In our tests its isomer shifts missed 11 measured ones by 0.06 mm/s on average, of a range of 1.9."}, "notes": ["The parameters are for atoms at rest. Velocities are for the γ ray of 89.4 keV. The coupling is eQVzz, for the excited level's tabulated quadrupole moment Q of +231 mb (Stone, IAEA, INDC(NDS)-0833, 2021).", "The hyperfine field rests on the calculated magnetic order, leaves out its orbital and dipolar parts, which can be as large, and isn't given as a value. In our tests on two oxides, with parallel spins, it was 0.9 and 2.9 times the measured one.", "The isomer shift is against Ru metal, from the density at the nucleus by a straight line that is fitted to the measured shifts of 11 sites. Four of those are complex ions, which we calculated in salts of our own choice. We haven't compared this nucleus's calculated couplings with measured ones.", "Spin–orbit coupling is left out, which can move the gradients at and beside Ta. In our tests it moved some heavy elements' by next to nothing, and Bi's in Bi₂Se₃ by over half.", "The gradients are those of the magnetic state, whose order, uneven filling of the orbitals or slight distortion can give a site a gradient or an asymmetry that the structure's symmetry forbids.", "The remaining notes are on the crystal's structure and ground state.", "r²SCAN puts the magnetic metals Cr, Fe and Co too low in energy beside many of their compounds, so one that has been made can seem unstable, most of all where that element is among its competing phases.", "r²SCAN can give a metal moments that are too large, or that the real one lacks, and can choose the wrong order."], "caution": "Some of these results are doubtful; see the notes after them.", "values": {"sites": {"Ru": {"isomer_shift_mm_per_s": 0.12, "quadrupole_coupling_mm_per_s": -0.02, "contact_hyperfine_field_T": null}}}, "structure": {"cell": {"a": 6.237}, "sites": [["Sc", "4a", 0, 0, 0], ["Ta", "4b", 0.5, 0.5, 0.5], ["Fe", "4c", 0.25, 0.25, 0.25], ["Ru", "4d", 0.75, 0.75, 0.75]], "relaxed_in": "r²SCAN", "starting_structure": "a calculated one from the Alexandria database"}, "ground_state": {"method": "r²SCAN", "program": "dft", "energy_above_hull_meV_per_atom": 89, "magnetic_order": "antiferromagnetic"}, "notes_on_the_results": {"notes": ["At Ru, a coarser mesh of k-points changes the quadrupole coupling by 0.01 mm/s.", "So its gradient, in 10²¹ V/m², isn't given as a value: Vzz = −0.27 along ⟨100⟩ and η = 0.", "At Ru the calculation gives a contact hyperfine field of size 6.9 T.", "By Löwdin's projections, Ru's d orbitals hold 7.43 electrons, and dxy + dx²−y² − (dxz + dyz)/2 − dz² is 0.00, with z along the axis of Vzz. These counts move charge from anions to cations, so they compare only between sites with like neighbours, and to about 0.03 electron. A positive imbalance makes Vzz more positive, but uneven p orbitals, which aren't counted, often outweigh it.", "The structure's symmetry would allow no gradient at Ru, but the magnetic order, or a distortion too slight to be shown, breaks that symmetry."]}, "run_times": {"this_property": ["r²SCAN single point with electric field gradients, 5 runs (8 atoms, spin-polarised): from 58 s (3,042 k-points) to 3.7 min (1,400 k-points) on 16 vCPUs, summing to 9.2 min.", "r²SCAN single point, 2 runs (8 atoms, 720 k-points, spin-polarised): 91 s to 2.1 min each on 4 vCPUs (Intel Xeon).", "Together these used 2.7 vCPU-hours."]}}